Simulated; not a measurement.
{"series": "on several surfaces: first ZrCl₄ binds at X–H and loses Cl as HCl; and in this step H₂O replaces the grafted group's Cl with OH, releasing HCl", "what_changes": "the surface", "about": "These values are gathered from the members' own records, and the series may have further members that aren't given here. A pair of members is compared in the methods that have both. The methods disagree on it if two put it in opposite orders, each by more than any stated margin, and it's otherwise too close to tell if one is within that margin. Signs are counted likewise. A percentage is null where the mean size is within the margin. Agreement between methods doesn't show that they're right.", "quantities": [{"quantity": "the barrier from the lowest earlier minimum on the surface to the saddle, in eV", "methods_and_checks": ["Plane-wave PAW DFT on slabs in VASP 6.6.1, with no zero-point terms. A learned potential proposed the structures, r²SCAN+rVV10 converged them, and any other method is a single point on those. This sort of step missed our check against measurements. Against 4 measured apparent activation energies, of silanes with silica's OH and of water with Al–CH₃, with zero-point terms added, r²SCAN+rVV10 was off by 0.27 eV on average (31% of their mean size), and too low in 2. On the same structures the error was 0.26 eV (30%) in HSE06-D3(BJ), 0.28 eV (33%) in rev-vdW-DF2, 0.48 eV (56%) in RPBE. Of 5 differences over 0.3 eV between those cases, r²SCAN+rVV10 had the right sign in 3, and was off by 0.45 eV (55%) on average. One reference was measured in supercritical CO₂, and one is our slope through two measured rates. No barrier of a metal precursor, or on a nitride, was checked. As a rough test of energies, one molecule's ligand exchanges in r²SCAN+rVV10 released this share of a whole cycle's measured heat, which includes the film's condensation: 72% for Al₂O₃. These checks, and any counts of repeated searches, are from calculations in our DFT code, another code. On our DFT code's structures for 81 cases, VASP's barriers and energies differed from that code's by a mean 0.016 eV in r²SCAN+rVV10 (1.4% of their mean size), by 0.009 eV or less in HSE06-D3(BJ) and RPBE (under 1%), and by 0.031 eV in rev-vdW-DF2 (3%). In the 38 quickest of 64 cases that were repeated whole, r²SCAN+rVV10's values differed by a median 0.013 eV (1%). But three of those searches ended with another path or site, and had values up to fourfold, or 1.5 eV, apart. RPBE has no dispersion term, so can put a state that dispersion binds, as it does a large adsorbed molecule, far too high. The methods' agreement is therefore also counted without it."], "members": [{"member": "amorphous HfO₂ with 6.7 OH per nm²", "note": "Its own record lists a doubt. It counts from the gas bound at another site. It lies at whichever site of one amorphous patch its own search chose, so a difference from another member can be that of their sites. Its saddle is very loose, or another motion's.", "r²SCAN+rVV10": 1.19, "HSE06-D3(BJ)": 1.13, "rev-vdW-DF2": 1.1, "RPBE": 0.9}, {"member": "hydroxylated monoclinic HfO₂(-111), with 2.3 terminal OH and 2.3 bridging OH per nm²", "note": "Its own record lists a doubt. It counts from the gas bound at another site. Its largest rise ends at a product far above its lowest.", "r²SCAN+rVV10": 1.69, "HSE06-D3(BJ)": 1.7, "rev-vdW-DF2": 1.52, "RPBE": 1.2}, {"member": "hydroxylated monoclinic HfO₂(001), with 7.6 bridging OH per nm²", "note": "Its own record lists a doubt. It counts from the gas bound at another site.", "r²SCAN+rVV10": 1.23, "HSE06-D3(BJ)": 1.25, "rev-vdW-DF2": 1.15, "RPBE": 0.97}, {"member": "hydroxylated α-Al₂O₃(0001), with 15.3 bridging OH per nm²", "r²SCAN+rVV10": 0.78, "HSE06-D3(BJ)": 0.79, "rev-vdW-DF2": 0.73, "RPBE": 0.65}], "agreement": {"margin": 0.03, "all methods but RPBE": {"on_each_member's_sign": {"agree": 4, "disagree": 0}, "on_each_pair's_order": {"agree": 6, "disagree": 0}}, "all methods": {"on_each_member's_sign": {"agree": 4, "disagree": 0}, "on_each_pair's_order": {"agree": 6, "disagree": 0}}, "HSE06-D3(BJ) against r²SCAN+rVV10": {"on_each_member's_sign": {"agree": 4, "disagree": 0}, "on_each_pair's_order": {"agree": 6, "disagree": 0}, "mean_difference": -0.005, "mean_absolute_difference_as_percent_of_the_mean_size": 2.0, "mean_absolute_difference_in_changes_between_members_as_percent_of_their_mean_size": 8.7}, "rev-vdW-DF2 against r²SCAN+rVV10": {"on_each_member's_sign": {"agree": 4, "disagree": 0}, "on_each_pair's_order": {"agree": 6, "disagree": 0}, "mean_difference": -0.0975, "mean_absolute_difference_as_percent_of_the_mean_size": 8.0, "mean_absolute_difference_in_changes_between_members_as_percent_of_their_mean_size": 13.4}, "RPBE against r²SCAN+rVV10": {"on_each_member's_sign": {"agree": 4, "disagree": 0}, "on_each_pair's_order": {"agree": 6, "disagree": 0}, "mean_difference": -0.292, "mean_absolute_difference_as_percent_of_the_mean_size": 23.9, "mean_absolute_difference_in_changes_between_members_as_percent_of_their_mean_size": 40.1}}}, {"quantity": "the largest rise on the whole way from the reactants to the products, any desorption included, in eV", "methods_and_checks": ["Plane-wave PAW DFT on slabs in VASP 6.6.1, with no zero-point terms. A learned potential proposed the structures, r²SCAN+rVV10 converged them, and any other method is a single point on those. This sort of step missed our check against measurements. Against 4 measured apparent activation energies, of silanes with silica's OH and of water with Al–CH₃, with zero-point terms added, r²SCAN+rVV10 was off by 0.27 eV on average (31% of their mean size), and too low in 2. On the same structures the error was 0.26 eV (30%) in HSE06-D3(BJ), 0.28 eV (33%) in rev-vdW-DF2, 0.48 eV (56%) in RPBE. Of 5 differences over 0.3 eV between those cases, r²SCAN+rVV10 had the right sign in 3, and was off by 0.45 eV (55%) on average. One reference was measured in supercritical CO₂, and one is our slope through two measured rates. No barrier of a metal precursor, or on a nitride, was checked. As a rough test of energies, one molecule's ligand exchanges in r²SCAN+rVV10 released this share of a whole cycle's measured heat, which includes the film's condensation: 72% for Al₂O₃. These checks, and any counts of repeated searches, are from calculations in our DFT code, another code. On our DFT code's structures for 81 cases, VASP's barriers and energies differed from that code's by a mean 0.016 eV in r²SCAN+rVV10 (1.4% of their mean size), by 0.009 eV or less in HSE06-D3(BJ) and RPBE (under 1%), and by 0.031 eV in rev-vdW-DF2 (3%). In the 38 quickest of 64 cases that were repeated whole, r²SCAN+rVV10's values differed by a median 0.013 eV (1%). But three of those searches ended with another path or site, and had values up to fourfold, or 1.5 eV, apart. RPBE has no dispersion term, so can put a state that dispersion binds, as it does a large adsorbed molecule, far too high. The methods' agreement is therefore also counted without it."], "members": [{"member": "amorphous HfO₂ with 6.7 OH per nm²", "note": "Its own record lists a doubt. It counts from the gas bound at another site. It lies at whichever site of one amorphous patch its own search chose, so a difference from another member can be that of their sites.", "r²SCAN+rVV10": 1.5, "HSE06-D3(BJ)": 1.42, "rev-vdW-DF2": 1.34, "RPBE": 0.9}, {"member": "hydroxylated monoclinic HfO₂(-111), with 2.3 terminal OH and 2.3 bridging OH per nm²", "note": "Its own record lists a doubt. It counts from the gas bound at another site. Its largest rise ends at a product far above its lowest.", "r²SCAN+rVV10": 1.89, "HSE06-D3(BJ)": 1.87, "rev-vdW-DF2": 1.66, "RPBE": 1.2}, {"member": "hydroxylated monoclinic HfO₂(001), with 7.6 bridging OH per nm²", "note": "Its own record lists a doubt. It counts from the gas bound at another site.", "r²SCAN+rVV10": 1.29, "HSE06-D3(BJ)": 1.25, "rev-vdW-DF2": 1.15, "RPBE": 0.97}, {"member": "hydroxylated α-Al₂O₃(0001), with 15.3 bridging OH per nm²", "r²SCAN+rVV10": 1.2, "HSE06-D3(BJ)": 1.22, "rev-vdW-DF2": 1.11, "RPBE": 0.65}], "agreement": {"margin": 0.03, "all methods but RPBE": {"on_each_member's_sign": {"agree": 4, "disagree": 0}, "on_each_pair's_order": {"agree": 5, "disagree": 0, "too_close_to_tell": 1}}, "all methods": {"on_each_member's_sign": {"agree": 4, "disagree": 0}, "on_each_pair's_order": {"agree": 4, "disagree": 1, "too_close_to_tell": 1}}, "HSE06-D3(BJ) against r²SCAN+rVV10": {"on_each_member's_sign": {"agree": 4, "disagree": 0}, "on_each_pair's_order": {"agree": 5, "disagree": 0, "too_close_to_tell": 1}, "mean_difference": -0.03, "mean_absolute_difference_as_percent_of_the_mean_size": 2.7, "mean_absolute_difference_in_changes_between_members_as_percent_of_their_mean_size": 14.0}, "rev-vdW-DF2 against r²SCAN+rVV10": {"on_each_member's_sign": {"agree": 4, "disagree": 0}, "on_each_pair's_order": {"agree": 6, "disagree": 0}, "mean_difference": -0.155, "mean_absolute_difference_as_percent_of_the_mean_size": 10.5, "mean_absolute_difference_in_changes_between_members_as_percent_of_their_mean_size": 19.3}, "RPBE against r²SCAN+rVV10": {"on_each_member's_sign": {"agree": 4, "disagree": 0}, "on_each_pair's_order": {"agree": 5, "disagree": 1}, "mean_difference": -0.54, "mean_absolute_difference_as_percent_of_the_mean_size": 36.7, "mean_absolute_difference_in_changes_between_members_as_percent_of_their_mean_size": 50.9}}}, {"quantity": "the saddle's energy from the gas, in eV", "methods_and_checks": ["Plane-wave PAW DFT on slabs in VASP 6.6.1, with no zero-point terms. A learned potential proposed the structures, r²SCAN+rVV10 converged them, and any other method is a single point on those. This sort of step missed our check against measurements. Against 4 measured apparent activation energies, of silanes with silica's OH and of water with Al–CH₃, with zero-point terms added, r²SCAN+rVV10 was off by 0.27 eV on average (31% of their mean size), and too low in 2. On the same structures the error was 0.26 eV (30%) in HSE06-D3(BJ), 0.28 eV (33%) in rev-vdW-DF2, 0.48 eV (56%) in RPBE. Of 5 differences over 0.3 eV between those cases, r²SCAN+rVV10 had the right sign in 3, and was off by 0.45 eV (55%) on average. One reference was measured in supercritical CO₂, and one is our slope through two measured rates. No barrier of a metal precursor, or on a nitride, was checked. As a rough test of energies, one molecule's ligand exchanges in r²SCAN+rVV10 released this share of a whole cycle's measured heat, which includes the film's condensation: 72% for Al₂O₃. These checks, and any counts of repeated searches, are from calculations in our DFT code, another code. On our DFT code's structures for 81 cases, VASP's barriers and energies differed from that code's by a mean 0.016 eV in r²SCAN+rVV10 (1.4% of their mean size), by 0.009 eV or less in HSE06-D3(BJ) and RPBE (under 1%), and by 0.031 eV in rev-vdW-DF2 (3%). In the 38 quickest of 64 cases that were repeated whole, r²SCAN+rVV10's values differed by a median 0.013 eV (1%). But three of those searches ended with another path or site, and had values up to fourfold, or 1.5 eV, apart. RPBE has no dispersion term, so can put a state that dispersion binds, as it does a large adsorbed molecule, far too high. The methods' agreement is therefore also counted without it."], "members": [{"member": "amorphous HfO₂ with 6.7 OH per nm²", "note": "Its own record lists a doubt. It lies at whichever site of one amorphous patch its own search chose, so a difference from another member can be that of their sites. Its saddle is very loose, or another motion's.", "r²SCAN+rVV10": 0.1, "HSE06-D3(BJ)": 0.16, "rev-vdW-DF2": 0.12, "RPBE": 0.51}, {"member": "hydroxylated monoclinic HfO₂(-111), with 2.3 terminal OH and 2.3 bridging OH per nm²", "note": "Its own record lists a doubt. Its largest rise ends at a product far above its lowest.", "r²SCAN+rVV10": 0.18, "HSE06-D3(BJ)": 0.28, "rev-vdW-DF2": 0.19, "RPBE": 0.44}, {"member": "hydroxylated monoclinic HfO₂(001), with 7.6 bridging OH per nm²", "note": "Its own record lists a doubt.", "r²SCAN+rVV10": -0.11, "HSE06-D3(BJ)": 0.05, "rev-vdW-DF2": -0.02, "RPBE": 0.49}, {"member": "hydroxylated α-Al₂O₃(0001), with 15.3 bridging OH per nm²", "r²SCAN+rVV10": -0.02, "HSE06-D3(BJ)": 0.05, "rev-vdW-DF2": -0.01, "RPBE": 0.32}], "agreement": {"margin": 0.03, "all methods but RPBE": {"on_each_member's_sign": {"agree": 2, "disagree": 1, "too_close_to_tell": 1}, "on_each_pair's_order": {"agree": 5, "disagree": 0, "too_close_to_tell": 1}}, "all methods": {"on_each_member's_sign": {"agree": 2, "disagree": 1, "too_close_to_tell": 1}, "on_each_pair's_order": {"agree": 2, "disagree": 3, "too_close_to_tell": 1}}, "HSE06-D3(BJ) against r²SCAN+rVV10": {"on_each_member's_sign": {"agree": 2, "disagree": 1, "too_close_to_tell": 1}, "on_each_pair's_order": {"agree": 5, "disagree": 0, "too_close_to_tell": 1}, "mean_difference": 0.0975, "mean_absolute_difference_as_percent_of_the_mean_size": 95.1, "mean_absolute_difference_in_changes_between_members_as_percent_of_their_mean_size": 33.3}, "rev-vdW-DF2 against r²SCAN+rVV10": {"on_each_member's_sign": {"agree": 2, "disagree": 0, "too_close_to_tell": 2}, "on_each_pair's_order": {"agree": 5, "disagree": 0, "too_close_to_tell": 1}, "mean_difference": 0.0325, "mean_absolute_difference_as_percent_of_the_mean_size": 31.7, "mean_absolute_difference_in_changes_between_members_as_percent_of_their_mean_size": 25.3}, "RPBE against r²SCAN+rVV10": {"on_each_member's_sign": {"agree": 2, "disagree": 1, "too_close_to_tell": 1}, "on_each_pair's_order": {"agree": 2, "disagree": 3, "too_close_to_tell": 1}, "mean_difference": 0.403, "mean_absolute_difference_as_percent_of_the_mean_size": 392.7, "mean_absolute_difference_in_changes_between_members_as_percent_of_their_mean_size": 110.1}}}, {"quantity": "the adsorption energy, in eV", "methods_and_checks": ["Plane-wave PAW DFT on slabs in VASP 6.6.1, with no zero-point terms. A learned potential proposed the structures, r²SCAN+rVV10 converged them, and any other method is a single point on those. This sort of step missed our check against measurements. Against 4 measured apparent activation energies, of silanes with silica's OH and of water with Al–CH₃, with zero-point terms added, r²SCAN+rVV10 was off by 0.27 eV on average (31% of their mean size), and too low in 2. On the same structures the error was 0.26 eV (30%) in HSE06-D3(BJ), 0.28 eV (33%) in rev-vdW-DF2, 0.48 eV (56%) in RPBE. Of 5 differences over 0.3 eV between those cases, r²SCAN+rVV10 had the right sign in 3, and was off by 0.45 eV (55%) on average. One reference was measured in supercritical CO₂, and one is our slope through two measured rates. No barrier of a metal precursor, or on a nitride, was checked. As a rough test of energies, one molecule's ligand exchanges in r²SCAN+rVV10 released this share of a whole cycle's measured heat, which includes the film's condensation: 72% for Al₂O₃. These checks, and any counts of repeated searches, are from calculations in our DFT code, another code. On our DFT code's structures for 81 cases, VASP's barriers and energies differed from that code's by a mean 0.016 eV in r²SCAN+rVV10 (1.4% of their mean size), by 0.009 eV or less in HSE06-D3(BJ) and RPBE (under 1%), and by 0.031 eV in rev-vdW-DF2 (3%). In the 38 quickest of 64 cases that were repeated whole, r²SCAN+rVV10's values differed by a median 0.013 eV (1%). But three of those searches ended with another path or site, and had values up to fourfold, or 1.5 eV, apart. RPBE has no dispersion term, so can put a state that dispersion binds, as it does a large adsorbed molecule, far too high. The methods' agreement is therefore also counted without it."], "members": [{"member": "amorphous HfO₂ with 6.7 OH per nm²", "note": "Its own record lists a doubt. In its adsorbed state a bond of the surface's own has already changed. It lies at whichever site of one amorphous patch its own search chose, so a difference from another member can be that of their sites.", "r²SCAN+rVV10": -1.09, "HSE06-D3(BJ)": -0.97, "rev-vdW-DF2": -0.98, "RPBE": -0.39}, {"member": "hydroxylated monoclinic HfO₂(-111), with 2.3 terminal OH and 2.3 bridging OH per nm²", "note": "Its own record lists a doubt. Its largest rise ends at a product far above its lowest.", "r²SCAN+rVV10": -1.5, "HSE06-D3(BJ)": -1.42, "rev-vdW-DF2": -1.33, "RPBE": -0.75}, {"member": "hydroxylated monoclinic HfO₂(001), with 7.6 bridging OH per nm²", "note": "Its own record lists a doubt.", "r²SCAN+rVV10": -1.34, "HSE06-D3(BJ)": -1.2, "rev-vdW-DF2": -1.16, "RPBE": -0.48}, {"member": "hydroxylated α-Al₂O₃(0001), with 15.3 bridging OH per nm²", "r²SCAN+rVV10": -0.79, "HSE06-D3(BJ)": -0.74, "rev-vdW-DF2": -0.74, "RPBE": -0.33}], "agreement": {"margin": 0.03, "all methods but RPBE": {"on_each_member's_sign": {"agree": 4, "disagree": 0}, "on_each_pair's_order": {"agree": 6, "disagree": 0}}, "all methods": {"on_each_member's_sign": {"agree": 4, "disagree": 0}, "on_each_pair's_order": {"agree": 6, "disagree": 0}}, "HSE06-D3(BJ) against r²SCAN+rVV10": {"on_each_member's_sign": {"agree": 4, "disagree": 0}, "on_each_pair's_order": {"agree": 6, "disagree": 0}, "mean_difference": 0.0975, "mean_absolute_difference_as_percent_of_the_mean_size": 8.3, "mean_absolute_difference_in_changes_between_members_as_percent_of_their_mean_size": 13.0}, "rev-vdW-DF2 against r²SCAN+rVV10": {"on_each_member's_sign": {"agree": 4, "disagree": 0}, "on_each_pair's_order": {"agree": 6, "disagree": 0}, "mean_difference": 0.128, "mean_absolute_difference_as_percent_of_the_mean_size": 10.8, "mean_absolute_difference_in_changes_between_members_as_percent_of_their_mean_size": 18.9}, "RPBE against r²SCAN+rVV10": {"on_each_member's_sign": {"agree": 4, "disagree": 0}, "on_each_pair's_order": {"agree": 6, "disagree": 0}, "mean_difference": 0.693, "mean_absolute_difference_as_percent_of_the_mean_size": 58.7, "mean_absolute_difference_in_changes_between_members_as_percent_of_their_mean_size": 52.5}}}, {"quantity": "the reaction energy, in eV", "methods_and_checks": ["Plane-wave PAW DFT on slabs in VASP 6.6.1, with no zero-point terms. A learned potential proposed the structures, r²SCAN+rVV10 converged them, and any other method is a single point on those. This sort of step missed our check against measurements. Against 4 measured apparent activation energies, of silanes with silica's OH and of water with Al–CH₃, with zero-point terms added, r²SCAN+rVV10 was off by 0.27 eV on average (31% of their mean size), and too low in 2. On the same structures the error was 0.26 eV (30%) in HSE06-D3(BJ), 0.28 eV (33%) in rev-vdW-DF2, 0.48 eV (56%) in RPBE. Of 5 differences over 0.3 eV between those cases, r²SCAN+rVV10 had the right sign in 3, and was off by 0.45 eV (55%) on average. One reference was measured in supercritical CO₂, and one is our slope through two measured rates. No barrier of a metal precursor, or on a nitride, was checked. As a rough test of energies, one molecule's ligand exchanges in r²SCAN+rVV10 released this share of a whole cycle's measured heat, which includes the film's condensation: 72% for Al₂O₃. These checks, and any counts of repeated searches, are from calculations in our DFT code, another code. On our DFT code's structures for 81 cases, VASP's barriers and energies differed from that code's by a mean 0.016 eV in r²SCAN+rVV10 (1.4% of their mean size), by 0.009 eV or less in HSE06-D3(BJ) and RPBE (under 1%), and by 0.031 eV in rev-vdW-DF2 (3%). In the 38 quickest of 64 cases that were repeated whole, r²SCAN+rVV10's values differed by a median 0.013 eV (1%). But three of those searches ended with another path or site, and had values up to fourfold, or 1.5 eV, apart. RPBE has no dispersion term, so can put a state that dispersion binds, as it does a large adsorbed molecule, far too high. The methods' agreement is therefore also counted without it."], "members": [{"member": "amorphous HfO₂ with 6.7 OH per nm²", "note": "Its own record lists a doubt. It lies at whichever site of one amorphous patch its own search chose, so a difference from another member can be that of their sites.", "r²SCAN+rVV10": 0.0, "HSE06-D3(BJ)": 0.12, "rev-vdW-DF2": -0.01, "RPBE": 0.09}, {"member": "hydroxylated monoclinic HfO₂(-111), with 2.3 terminal OH and 2.3 bridging OH per nm²", "note": "Its own record lists a doubt. Its largest rise ends at a product far above its lowest.", "r²SCAN+rVV10": -0.18, "HSE06-D3(BJ)": -0.11, "rev-vdW-DF2": -0.18, "RPBE": -0.35}, {"member": "hydroxylated monoclinic HfO₂(001), with 7.6 bridging OH per nm²", "note": "Its own record lists a doubt.", "r²SCAN+rVV10": -0.05, "HSE06-D3(BJ)": 0.04, "rev-vdW-DF2": -0.02, "RPBE": -0.05}, {"member": "hydroxylated α-Al₂O₃(0001), with 15.3 bridging OH per nm²", "r²SCAN+rVV10": 0.4, "HSE06-D3(BJ)": 0.47, "rev-vdW-DF2": 0.37, "RPBE": 0.31}], "agreement": {"margin": 0.03, "all methods but RPBE": {"on_each_member's_sign": {"agree": 2, "disagree": 1, "too_close_to_tell": 1}, "on_each_pair's_order": {"agree": 5, "disagree": 0, "too_close_to_tell": 1}}, "all methods": {"on_each_member's_sign": {"agree": 2, "disagree": 1, "too_close_to_tell": 1}, "on_each_pair's_order": {"agree": 5, "disagree": 0, "too_close_to_tell": 1}}, "HSE06-D3(BJ) against r²SCAN+rVV10": {"on_each_member's_sign": {"agree": 2, "disagree": 1, "too_close_to_tell": 1}, "on_each_pair's_order": {"agree": 6, "disagree": 0}, "mean_difference": 0.0875, "mean_absolute_difference_as_percent_of_the_mean_size": 55.6, "mean_absolute_difference_in_changes_between_members_as_percent_of_their_mean_size": 9.5}, "rev-vdW-DF2 against r²SCAN+rVV10": {"on_each_member's_sign": {"agree": 2, "disagree": 0, "too_close_to_tell": 2}, "on_each_pair's_order": {"agree": 5, "disagree": 0, "too_close_to_tell": 1}, "mean_difference": -0.0025, "mean_absolute_difference_as_percent_of_the_mean_size": 11.1, "mean_absolute_difference_in_changes_between_members_as_percent_of_their_mean_size": 10.6}, "RPBE against r²SCAN+rVV10": {"on_each_member's_sign": {"agree": 3, "disagree": 0, "too_close_to_tell": 1}, "on_each_pair's_order": {"agree": 6, "disagree": 0}, "mean_difference": -0.0425, "mean_absolute_difference_as_percent_of_the_mean_size": 55.6, "mean_absolute_difference_in_changes_between_members_as_percent_of_their_mean_size": 48.6}}}]}